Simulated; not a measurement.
{"formula": "LaMn2O5", "space_group": "Pbam", "property": "surface energy and band edges", "of": {"face": "(0 1 0)", "termination": "2 O, with La at 1.06 Å beneath it as cut"}, "method": {"name": "r²SCAN+U (U = 1.7 eV on Mn) on a slab, with HSE06 for the band edges that are marked so", "program": "dft", "known_error": "Magnets with a gap are untested, and on ten faces of other crystals ionisation energies were on average 0.8 eV too low in r²SCAN and 0.4 eV off in HSE06, and up to 1.7 and 1.1 too low. No slab in those tests had a U."}, "notes": ["The slab was started in the crystal's magnetic order, and no other was tried at the face.", "The band edges are the crystal's own, and leave out the face's states in the gap.", "The moments are sizes, for each element's outermost atoms, however deep those lie. Each is within a sphere whose radius is about 0.4 of its atom's shortest bond, so a change in that bond at the face changes the value by that alone.", "The cut isn't flat, but goes round some atoms.", "The cut breaks 13.6 La–O (2.41 to 2.48 Å) and 9.1 Mn–O (1.93 Å) bonds per nm², for the two new faces together.", "The slab is bare and stoichiometric. A learned potential (PET-OMat) chose its cut and starting positions, from which r²SCAN+U relaxed it, with its middle held. A reconstruction may have been missed.", "The remaining notes are on the crystal's structure and ground state.", "In our tests on oxides, the gap in r²SCAN with a U missed measured ones by 0.5 eV on average, and was about as often too wide as too narrow.", "r²SCAN+U can choose the wrong magnetic order, or give one to a crystal that really has none."], "caution": "Some of these results are doubtful; see the notes after them.", "structure": {"cell": {"a": 7.695, "b": 8.715, "c": 5.744}, "sites": [["La", "4g", 0.1462, 0.3268, 0], ["Mn", "4e", 0, 0, 0.2594], ["Mn", "4h", 0.0886, 0.6485, 0.5], ["O", "4f", 0, 0.5, 0.281], ["O", "4g", 0.1524, 0.0499, 0], ["O", "4h", 0.1507, 0.061, 0.5], ["O", "8i", 0.0942, 0.7946, 0.2524]], "relaxed_in": "r²SCAN+U (U = 1.7 eV on Mn)", "starting_structure": "a calculated one from the Materials Project", "slab": {"atoms": 128, "thickness_A": 34.9, "surface_cell": {"a": 5.74, "b": 7.69, "gamma": 90.0}}}, "values": {"surface_energy_J_per_m2": 1.82, "ionisation_energy_eV": 6.77, "electron_affinity_eV": 4.88, "ionisation_energy_hse06_eV": 7.63, "electron_affinity_hse06_eV": 4.46, "gap_at_face_eV": 0.5, "filled_surface_states_above_valence_top_eV": 0.72, "empty_surface_states_below_conduction_bottom_eV": 0.68, "tensile_surface_stress_averaged_over_directions_N_per_m": 1.1, "outer_atoms_move_out_from_slab_middle_A": {"O": -0.11}, "moment_within_spheres_of_topmost_atoms_μB": {"Mn": 2.38}, "their_moment_within_spheres_in_the_crystal_μB": {"Mn": 3.28}}, "ground_state": {"method": "r²SCAN+U", "program": "dft", "energy_above_hull_meV_per_atom": 0, "magnetic_order": "antiferromagnetic"}, "notes_on_the_results": {"notes": ["In HSE06 the crystal and the slab may have their open shells in different states, so its band edges are less sure.", "In the slab's middle, the orbitals that have a U started from the crystal's own filling. Near its faces they went on from a thinner slab's, which had started from that too. The free atoms were slightly shaken. Some or all of the outer Mn ions ended in another filling than the crystal's. The outer ions' other fillings weren't searched, and one may lie lower.", "Another cut of this face, which the learned potential puts about as low or lower, wasn't calculated to the end or failed a check."]}, "run_times": {"this_property": ["The learned potential PET-OMat, first guess at the structure, which DFT may not use (64 atoms): 9 s on 4 vCPUs (AMD EPYC).", "The learned potential PET-OMat, screening and relaxations of candidate slabs, 5 runs: from 12 s (at most 96 atoms) to 16 min (at most 200 atoms, 9 faces) on 16 vCPUs (AMD EPYC), summing to 23 min.", "r²SCAN+U relaxation in a fixed cell, 11 runs (spin-polarised): from 2.2 min (64 atoms, 20 k-points, 6 steps) to 15 min (128 atoms, 12 k-points, cell with vacuum, 8 steps) on 16 vCPUs (AMD EPYC), summing to 69 min.", "r²SCAN+U single point, 19 runs (spin-polarised): from 38 s (64 atoms, 20 k-points) to 14 min (192 atoms, 10 k-points, cell with vacuum) on 16 vCPUs, summing to 1.7 h.", "r²SCAN+U single point, 3 runs (spin-polarised, cell with vacuum): from 21 min (128 atoms, 80 k-points) to 39 min (192 atoms, 30 k-points) on 32 vCPUs, summing to 87 min.", "r²SCAN+U single point with band energies, 4 runs (spin-polarised): from 25 s (64 atoms, 12 k-points, bands at 1 k-point) to 23 min (192 atoms, 10 k-points, bands at 14 k-points, cell with vacuum) on 16 vCPUs, summing to 57 min.", "HSE06 single point with band energies (64 atoms, 8 k-points, bands at 2 k-points, spin-polarised): 1.8 min on 32 vCPUs (AMD EPYC).", "HSE06 single point, 3 runs (spin-polarised, cell with vacuum): from 2.0 h to 5.1 h (both of those: 128 atoms, 3 k-points) on 32 vCPUs, summing to 9.2 h.", "Together these used 409 vCPU-hours.", "These runs were for 5 cuts of its faces together."]}}